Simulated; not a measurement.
{"formula": "MnPd4Pt", "space_group": "P2/m", "property": "electric field gradients and quadrupole couplings", "method": {"name": "r²SCAN", "program": "our DFT code", "known_error": "These runs use our DFT code's usual PAW data, as the ground state did."}, "notes": ["The gradients are for atoms at rest. Vzz is the tensor's principal value of largest size. A coupling is the size of eQVzz/h, for the isotope's tabulated quadrupole moment Q (Stone, IAEA, INDC(NDS)-0833, 2021). A site's number counts its element's sites in the structure's order.", "Spin–orbit coupling is left out, which can move the gradients at and beside Pt. In our tests it moved some heavy elements' by next to nothing, and Bi's in Bi₂Se₃ by over half.", "We haven't compared a gradient at Pt with measurement, so the known error doesn't cover it.", "The gradients are those of the magnetic state, whose order, uneven filling of the orbitals or slight distortion can give a site a gradient or an asymmetry that the structure's symmetry forbids. Where it makes a site's atoms differ, the largest is given. An NQR line leaves out the hyperfine field of that order, which would split it.", "The remaining notes are on the crystal's structure and ground state.", "r²SCAN can give a metal moments that are too large, or that the real one lacks, and can choose the wrong order."], "caution": "Some of these results are doubtful; see the notes after them.", "values": {"sites": {"Mn": {"Vzz_1e21_V_per_m2": 2.68, "asymmetry": 0.46, "isotope": "55Mn", "quadrupole_coupling_size_MHz": 21.3, "highest_NQR_line_MHz": 6.16}, "Pd1": {"Vzz_1e21_V_per_m2": 1.69, "asymmetry": 0.82, "isotope": "105Pd", "quadrupole_coupling_size_MHz": 26.9, "highest_NQR_line_MHz": 7.33}, "Pd2": {"Vzz_1e21_V_per_m2": 2.28, "asymmetry": 0.7, "isotope": "105Pd", "quadrupole_coupling_size_MHz": 36.4, "highest_NQR_line_MHz": 10.1}, "Pt": {"Vzz_1e21_V_per_m2": 3.93, "asymmetry": 0.72, "Vzz_axis": "at 41° to its shortest bond (to Pd)"}}}, "structure": {"cell": {"a": 4.766, "b": 2.792, "c": 6.724, "beta": 90.09}, "sites": [["Mn", "1a", 0, 0, 0], ["Pd", "2m", 0.3321, 0, 0.671], ["Pd", "2n", 0.1651, 0.5, 0.3304], ["Pt", "1e", 0.5, 0.5, 0]], "relaxed_in": "r²SCAN", "starting_structure": "a calculated one from the Alexandria database"}, "ground_state": {"method": "r²SCAN", "program": "our DFT code", "energy_above_hull_meV_per_atom": 28, "magnetic_order": "antiferromagnetic"}, "notes_on_the_results": {"notes": ["At Pt, a coarser mesh of k-points changes the gradient by 9%.", "By Löwdin's projections in our DFT code, Pt's d orbitals hold 9.06 electrons, and dxy + dx²−y² − (dxz + dyz)/2 − dz² is −0.09, with z along the axis of Vzz. These counts move charge from anions to cations, so they compare only between sites with like neighbours, and to about 0.03 electron. A positive imbalance makes Vzz more positive, but uneven p orbitals, which aren't counted, often outweigh it.", "The gradient at Pd1, Pd2 and Pt is what is left of large parts that cancel. In our repeats of gradients over 0.3 × 10²¹ V/m² that passed our other checks, our DFT code's and VASP's sizes differed by over a quarter at 3 of 36 sites of Pd.", "At Mn, Pd1 and Pd2, a coarser mesh of k-points may change the gradient by up to a quarter, or by 0.04 × 10²¹ V/m² where it is small.", "Where the asymmetry is near 1, Vzz's sign and axis say little.", "The remaining notes are on the crystal's structure and ground state.", "The crystal lies 28 meV per atom above another structure of this formula, one built by analogy with a form of MgPd₄Pt, in space group Cmmm."]}, "run_times": {"this_property": ["Our DFT code, r²SCAN single point with electric field gradients (12 atoms, 1,008 k-points, spin-polarised): 2.2 min on 16 vCPUs (Intel Xeon).", "Our DFT code, r²SCAN single point with electric field gradients on a coarser k-mesh as a check (12 atoms, 480 k-points, spin-polarised): 52 s on 16 vCPUs (Intel Xeon).", "Our DFT code, r²SCAN single point (12 atoms, 480 k-points, spin-polarised): 71 s on 16 vCPUs (AMD EPYC).", "Together these used 69 vCPU-minutes."]}}